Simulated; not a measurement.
{"formula": "Sn3TeSe6", "space_group": "P2_1/m", "property": "relaxed structure and formation energy", "method": {"name": "r²SCAN+rVV10", "program": "dft", "known_error": "On crystals of molecules or chains in our tests, it missed measured formation enthalpies by 0.07 eV per atom and volumes by 3% on average. Its competing phases and elements may have used any of our builds. Put on one zero, their energies agreed within 0.13 meV per atom in nine of ten, but about one magnetic run in fifty ended in another state."}, "notes": ["The values with spin–orbit coupling rest on a further run, with no atom moved. All the others leave it out.", "The hull is built from a list of measured and predicted phases of these elements, in the same method. Most of those were relaxed by a learned potential and then loosely by DFT, which in a few left the potential's cell as it was.", "A label such as Sn1 counts that element's sites, in the structure's order.", "The formation energy is relative to grey Sn, trigonal Te and trigonal Se.", "Our list of phases has no other structure of this formula, so none was compared."], "caution": "Some of these results are doubtful; see the notes after them.", "values": {"formation_energy_eV_per_atom": -0.28, "energy_above_hull_meV_per_atom": 119, "cohesive_energy_eV_per_atom": 3.19, "band_gap_eV": 0.0, "states_at_fermi_level_per_eV_per_atom": 0.009, "unenhanced_sommerfeld_coefficient_mJ_per_K2_per_mol_of_atoms": 0.02, "density_g_per_cm3": 5.63, "volume_Å3_per_atom": 28.24, "magnetic_order": "none", "formation_energy_with_spin_orbit_eV_per_atom": -0.273, "band_gap_with_spin_orbit_eV": 0.0, "states_at_fermi_level_with_spin_orbit_per_eV_per_atom": 0.013, "dimensions_of_bonding": 1, "is_polar": false, "nearest_neighbours_Å": {"Te–Se": 2.59, "Sn–Se": 2.69}, "neighbours": {"Sn1": "6 Se (3 at 2.76 to 2.80 and 3 at 3.23 to 3.44 Å)", "Sn2": "6 Se (5 at 2.74 to 3.10 and 1 at 3.48 Å) [2 more Se at 3.77 Å]", "Sn3": "6 Se (2 at 2.69, 2 at 2.73 and 2 at 2.74 Å) [SnSe₆ octahedron]", "Te": "5 Se (1 at 2.59, 2 at 2.74 and 2 at 2.95 Å) [TeSe₅ square pyramid]", "Se1": "2 Te at 2.74 Å (92° apart) and 2 Sn at 3.23 Å", "Se2": "3 Sn (2 at 2.73 and 1 at 2.76 Å)", "Se3": "3 Sn (1 at 2.74 and 2 at 3.10 Å) and 2 Te at 2.95 Å", "Se4": "4 Sn (1 at 2.69, 2 at 2.74 and 1 at 3.48 Å)", "Se5": "3 Sn (1 at 2.69 and 2 at 2.80 Å) and 1 Se at 3.10 Å", "Se6": "1 Te at 2.59 Å, 3 Sn (2 at 2.87 and 1 at 3.44 Å) and 1 Se at 3.10 Å"}, "shortest_distances_of_other_pairs_Å": {"Sn–Sn": 3.83}, "lowest_mixture_of_other_formulas": [{"formula": "SnSe2", "space_group": "P-3m1", "share_of_atoms": 0.9, "formation_energy_eV_per_atom": -0.443, "structure_is_from": "the Materials Project"}, {"formula": "Te", "share_of_atoms": 0.1}], "energy_above_that_mixture_meV_per_atom": 119}, "structure": {"cell": {"a": 12.593, "b": 3.944, "c": 12.322, "beta": 112.65}, "sites": [["Sn", "2e", 0.0781, 0.25, 0.2489], ["Sn", "2e", 0.3776, 0.25, 0.0553], ["Sn", "2e", 0.637, 0.25, 0.5864], ["Te", "2e", 0.7684, 0.25, 0.258], ["Se", "2e", 0.0699, 0.25, 0.656], ["Se", "2e", 0.2452, 0.25, 0.4734], ["Se", "2e", 0.4168, 0.25, 0.851], ["Se", "2e", 0.487, 0.25, 0.3611], ["Se", "2e", 0.7945, 0.25, 0.8081], ["Se", "2e", 0.7941, 0.25, 0.0593]], "relaxed_in": "r²SCAN+rVV10", "before_relaxation": {"source": "a calculated one from the Alexandria database", "space_group": "P2_1/m", "cell": {"a": 12.682, "b": 4.011, "c": 12.995, "beta": 112.04}, "sites": [["Sn", "2e", 0.0821, 0.25, 0.2415], ["Sn", "2e", 0.3804, 0.25, 0.0623], ["Sn", "2e", 0.636, 0.25, 0.5863], ["Te", "2e", 0.7665, 0.25, 0.2329], ["Se", "2e", 0.0759, 0.25, 0.6807], ["Se", "2e", 0.2379, 0.25, 0.4595], ["Se", "2e", 0.4146, 0.25, 0.8624], ["Se", "2e", 0.4931, 0.25, 0.3686], ["Se", "2e", 0.7833, 0.25, 0.8035], ["Se", "2e", 0.7922, 0.25, 0.0413]]}}, "notes_on_the_results": {"notes": ["DFT reaches this structure both by itself and after a learned potential has taken the relaxation's first steps. No distortion of lower symmetry was looked for, except any that an order of spins or orbitals brings, so the crystal may be unstable against one.", "The states at the Fermi level are averaged over about 0.1 eV. The mesh of k-points doesn't resolve so few, so they and the Sommerfeld coefficient are only rough.", "Through its 6 Se, Sn1 shares a face with 1 Te, edges with 4 Sn, and corners with 2 Sn (Sn–Se–Sn 137°) and 2 Te. Through its 6 Se, Sn2 shares edges with 4 Sn and 3 Te, and corners with 5 Sn (Sn–Se–Sn 103 to 161°) and 2 Te. Through its 6 Se, Sn3 shares edges with 6 Sn, and corners with 3 Sn (Sn–Se–Sn 103 to 161°). Through its 5 Se, Te shares a face with 1 Sn, edges with 3 Sn and 2 Te, and corners with 4 Sn.", "The strongest bonds, judged by their lengths, form chains, and the shortest contact between those is Se–Se at 3.10 Å.", "No moments survive from a start with parallel spins.", "Any gap is under 0.05 eV, as the valence and conduction bands touch or nearly do. They are at most 0.04 eV apart.", "With spin–orbit coupling any gap is at most 0.01 eV.", "Its bands, in r²SCAN+rVV10, touch or overlap only slightly, and that functional can close a real gap."]}, "run_times": {"relaxation_and_ground_state": ["The learned potential PET-MAD, first guess at the structure, which DFT may not use (20 atoms): 15 s on 4 vCPUs (Intel Xeon).", "r²SCAN+rVV10 single point, 3 runs (20 atoms, spin-polarised): from 13 s (18 k-points) to 16 s (20 k-points, light settings) on 16 vCPUs (Intel Xeon), summing to 43 s.", "r²SCAN+rVV10 single point (20 atoms, 20 k-points, light settings): 19 s on 4 vCPUs (Intel Xeon).", "r²SCAN+rVV10 relaxation, 4 runs (20 atoms): from 15 s (18 k-points, 7 steps) to 49 s (40 k-points, 11 steps) on 16 vCPUs, summing to 1.8 min.", "r²SCAN+rVV10 single point with band energies, 2 runs (20 atoms, 48 k-points): 37 s (bands at 29 k-points) and 41 s (bands at 82 k-points) on 16 vCPUs (Intel Xeon).", "r²SCAN+rVV10 single point with density of states (20 atoms, 48 k-points, 384-point k-mesh for the density of states): 54 s on 16 vCPUs (Intel Xeon).", "r²SCAN+rVV10+SOC single point with density of states (20 atoms, 48 k-points, 384-point k-mesh for the density of states): 20 min on 16 vCPUs (Intel Xeon).", "r²SCAN+rVV10+SOC single point with band energies (20 atoms, 48 k-points, bands at 12 k-points): 65 s on 16 vCPUs (Intel Xeon).", "Together these used 6.8 vCPU-hours."]}}